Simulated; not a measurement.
{"formula": "Ag2Zn3F8", "space_group": "C2/m", "property": "point defect", "of": {"defect": "Al on Zn's site", "site": ["Zn", "2a", 0, 0, 0]}, "method": {"name": "r²SCAN supercell at one k-point, searched from several starting structures in PBEsol, corrected for its size, and set against HSE06's band edges", "program": "VASP 6.6.1, with our DFT code for the band edges and the permittivity, and pydefect 0.10.1 for the correction"}, "notes": ["Charges from +1 to −1 were calculated, in a supercell of 78 atoms whose images lie 10.6 Å apart. There, at one mean-value k-point, away from Γ, VASP relaxed twelve defect structures with PBEsol, and then, with r²SCAN, the best at each charge that the defect held. A relaxation stops, often at its first step in the second functional, once it is predicted to gain under 4 meV more in the first or 8 meV in the second, and that gain is counted. One that runs out of steps may have up to 50 meV left. The size correction (after Kumagai and Oba) uses a static permittivity of 6.9 to 8.3 by axis. Of two sites it is on the one that is lowest at a charge of +1, by 0.07 eV in PBEsol. Its other charges were started only there, and on another site its levels may differ.", "The remaining notes are on the crystal's structure and ground state.", "r²SCAN puts Cu's and Ag's filled d levels too high, so such a compound's gap is typically 1 to 2 eV too narrow, and can close."], "caution": "Some of these results are doubtful; see the notes after them.", "structure": {"cell": {"a": 10.942, "b": 6.244, "c": 5.277, "beta": 92.03}, "sites": [["Ag", "4i", 0.2786, 0, 0.9839], ["Zn", "2a", 0, 0, 0], ["Zn", "4h", 0, 0.2585, 0.5], ["F", "4i", 0.0974, 0, 0.6749], ["F", "4i", 0.3969, 0, 0.3633], ["F", "8j", 0.0988, 0.223, 0.1886]], "relaxed_in": "r²SCAN", "starting_structure": "a calculated one from the Alexandria database"}, "values": {"host_band_gap_eV": 3.6, "stable_charges": [1, 0], "transition_levels": [{"charges": "+1/0", "above_valence_band_eV": 3.48, "below_conduction_band_eV": 0.12, "kind": "shallow donor"}], "formation_energy_with_fermi_level_at_valence_band_top_eV": {"+1": -1.16, "0": 2.32}, "formation_energy_with_fermi_level_in_mid_gap_eV": 0.64, "growth_for_these_energies": {"favours_the_defect": "most", "chemical_potentials_from_elements_at_0_K_eV": {"Al": -9.04, "Zn": -3.38}, "in_equilibrium_with": ["the phases into which the crystal would decompose, in its place", "solid ZnF₂ from the Materials Project", "solid AgZnF₃ (structure by analogy)", "solid Ag₂F from the Materials Project", "solid Ag₂AlF₅ from Alexandria"]}}, "ground_state": {"method": "r²SCAN", "program": "our DFT code", "energy_above_hull_meV_per_atom": 57, "magnetic_order": "none"}, "notes_on_the_results": {"notes": ["Aligned by the mean electrostatic potential, HSE06's valence-band top lies 1.08 eV below r²SCAN's, and its conduction-band bottom 0.55 eV above r²SCAN's, whose gap is 1.97 eV with the supercell's settings. Unless it is said below, a deep level stays put while those edges move, so its depth changes by that edge's shift.", "The level (+1/0) is shallow: no deeper state of its electron was found by a search that began in PBEsol, and a hydrogen-like model with a calculated band mass of 0.5 free-electron masses binds it by roughly 0.12 eV.", "At a charge of +1, it has 6 F at 1.81 to 1.85 Å, where Zn had 6 F at 2.01 to 2.05 Å.", "These energies put the crystal 57 meV per atom above its competing phases of other formulas, so it is taken as level with them, which narrows the chemical potentials' range or fixes them.", "At a charge of −1 the extra electrons spread widely from each of the search's usual starting structures that settled in PBEsol, whose conduction band lies too low. So four distorted starting structures were relaxed again at a k-point where that band lies 0.91 eV higher. The lowest structure that kept those electrons localised was relaxed in r²SCAN at the usual k-point, but gave no such state there. A DX centre isn't ruled out.", "F₂ is taken as no richer than at 1000 K and 1 bar, and all else is at 0 K. With the Fermi level less than 1.16 eV above the valence-band top its energy is below zero, so it would form until it had pushed the Fermi level back. No growth is in equilibrium with so unstable a crystal. Its own atoms' chemical potentials are on average 0.06 eV higher than those that are used, and one element's may be many times that, which would shift the formation energies, but not the levels.", "Only the nearest neighbours are listed, so longer bonds may be left out. HSE06 often makes so wide a gap too narrow, by a few tenths of an eV or, in the widest, by over 2 eV, so levels may lie further from one edge or both than is given, and one just inside the true gap may be missed. The edges' error also passes into the formation energies of charged states, and of those with a shallow or localised carrier."], "on_the_method": {"known_error": "Twenty donors' levels were 0.15 eV from measured ones on average, but the seven deeper than 0.1 eV were 0.4 off and the worst 1.4; formation energies were 0.5 eV off for Schottky and Frenkel pairs, nearly all in halides, and a like calculation of neutral oxygen vacancies was 0.8 eV off."}}, "run_times": {"this_property": ["Our DFT code, r²SCAN single point (13 atoms, 50 k-points): 7 s on 4 vCPUs (Intel Xeon).", "Our DFT code, HSE06 single point (13 atoms, 50 k-points): 31 s on 16 vCPUs (AMD EPYC).", "Our DFT code, r²SCAN single point with band energies (13 atoms, 135 k-points, bands at 4 k-points): 11 s on 4 vCPUs (Intel Xeon).", "Our DFT code, r²SCAN DFPT Γ-point phonons, permittivity and Born charges with their ground state (13 atoms, 90 k-points, further k-points of its own for the field's response): 63 s on 16 vCPUs (Intel Xeon).", "pydefect, finite-size charge corrections, 12 runs: 2 to 3 s each on 4 vCPUs (Intel Xeon), summing to 25 s.", "Its runs, timed or not, include those on the perfect crystal, and any on an element, but not those behind its hull of competing phases."]}}